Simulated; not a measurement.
{"formula": "Au2In3Sn", "space_group": "R3m", "property": "Bader charges", "method": {"name": "r²SCAN, with Bader's analysis of the density", "program": "our DFT code", "known_error": "In our tests on over 100 crystals, our DFT code's and VASP's mean charges of an element differed by 0.01 e in the median, and by about 0.3 e at most, in perchlorates, where our DFT code's match a calculation with all the electrons."}, "notes": ["A Bader charge is not an oxidation state: in a salt it's usually smaller, and in an alloy it also counts how the atoms share the space.", "Our own script averages the atoms' charges, and gives any maximum of the density on a bond between two like atoms of a non-metal or metalloid to those atoms.", "Electrons between the atoms, as in an electride, count as an atom's unless the density has a maximum there.", "The values leave out spin–orbit coupling.", "The remaining notes are on the crystal's structure and ground state.", "r²SCAN puts grey tin, the reference for Sn, about 0.1 eV per atom too far below white tin, the metal (against the real difference in Mehl et al., arXiv:2010.07168). So a metal's formation energy can be about 0.1 eV too high for each Sn atom, as our fit to measured intermetallics also finds, with a wide scatter. That changes its energy above the hull only where elemental Sn is a competing phase."], "values": {"mean_charges_e": {"Au": -1.08, "In": 0.56, "Sn": 0.47}, "mean_basin_volumes_Å3": {"Au": 26.3, "In": 22.4, "Sn": 24.9}}, "structure": {"cell": {"a": 4.669, "c": 22.994}, "sites": [["Au", "3a", 0, 0, 0], ["Au", "3a", 0, 0, 0.5006], ["In", "3a", 0, 0, 0.1233], ["In", "3a", 0, 0, 0.3757], ["In", "3a", 0, 0, 0.6271], ["Sn", "3a", 0, 0, 0.8757]], "relaxed_in": "r²SCAN", "starting_structure": "a calculated one, made by putting other elements into a structure from the Materials Project or the Crystallography Open Database and relaxing it with the learned potential PET-OMat"}, "ground_state": {"method": "r²SCAN", "program": "our DFT code", "energy_above_hull_meV_per_atom": 6, "magnetic_order": "none"}, "run_times": {"this_property": ["Our DFT code, r²SCAN single point with Bader charges (6 atoms, 784 k-points): 23 s on 4 vCPUs (AMD EPYC)."]}}